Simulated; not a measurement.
{"formula": "Ti2Ni2GaSb", "space_group": "I-42d", "property": "point defect", "of": {"defect": "Ni vacancy"}, "method": {"name": "HSE06 supercell at one k-point, with the atoms held where r²SCAN left them after a search in PBEsol, and corrected for its size", "program": "VASP 6.6.1, with our DFT code for the band gap and the permittivities, our DFT code for the step to the valence-band top, and pydefect 0.10.1 for the correction", "known_error": "This sort of defect wasn't checked systematically, but donors' levels deeper than 0.1 eV were 0.3 eV from measured ones on average, and anion vacancies' 0.5 eV. Any check of this hybrid's levels against measurement, here or in the notes, used r²SCAN's step from the supercell's highest filled level to the valence-band top. None was repeated with the hybrid's own step, which is used here. That step is calculated in our DFT code, and is taken to be the same in VASP."}, "notes": ["Charges from +4 to −2 were calculated, in a supercell of 60 atoms whose images lie 10.8 Å apart. There, at one mean-value k-point, away from Γ, VASP relaxed 15 defect structures with PBEsol, and then, with r²SCAN, the best at each charge that the defect held. A relaxation stops, often at its first step in the second functional, once it is predicted to gain under 4 meV more in the first or 8 meV in the second, and that gain is counted. One that runs out of steps may have up to 50 meV left. The size correction (after Kumagai and Oba) uses a static permittivity of 28 to 29 by axis.", "Each charge's spin was chosen at a k-point that splits degenerate levels, and in PBEsol unless another came close there, so a higher one may be the true one.", "The remaining notes are on the crystal's structure and ground state.", "In an intermetallic compound, boride, carbide or silicide of a transition metal, the gap in r²SCAN can be too wide as well as too narrow."], "caution": "Some of these results are doubtful; see the notes after them.", "structure": {"cell": {"a": 5.783, "c": 11.537}, "sites": [["Ti", "8c", 0, 0, 0.2422], ["Ni", "8d", 0.2453, 0.25, 0.125], ["Ga", "4a", 0, 0, 0], ["Sb", "4b", 0, 0, 0.5]], "relaxed_in": "r²SCAN", "starting_structure": "a calculated one from the Open Quantum Materials Database"}, "values": {"host_band_gap_eV": 0.71, "stable_charges": [2, 1, 0], "transition_levels": [{"charges": "+2/+1", "above_valence_band_eV": 0.05, "below_conduction_band_eV": 0.66}, {"charges": "+1/0", "above_valence_band_eV": 0.18, "below_conduction_band_eV": 0.53}]}, "ground_state": {"method": "r²SCAN", "program": "our DFT code", "energy_above_hull_meV_per_atom": 0, "magnetic_order": "none"}, "notes_on_the_results": {"notes": ["VASP then ran HSE06 on five of the defect's structures and on the perfect cell, with the atoms held. Those are the states that were stable in r²SCAN or might become so, and the hybrid hasn't tested any other charge. The valence-band top is the perfect cell's highest level, moved by HSE06's own step from its k-point to the true top, and the gap of 0.7 eV is HSE06's by our DFT code. These values leave out spin–orbit coupling, which hardly changes the ground state's gap. The step from the perfect cell's highest filled level to the valence-band top is 0.20 eV, by two HSE06 runs in our DFT code on r²SCAN's structures: the perfect supercell at its one k-point, and the crystal's own cell on a k-mesh. Having only one k-point shifts that level, usually downwards through the exact exchange, and counting the step from it cancels that error.", "As the Fermi level rises through the gap, the defect's charge goes from +2 to +1, then 0. (+2/+1) lies 0.05 eV above the valence-band top and 0.66 eV below the conduction-band bottom. (+1/0) lies 0.18 eV above the valence-band top and 0.53 eV below the conduction-band bottom. No negative state was found to be stable in the gap.", "Counting from the valence-band top, the study from r²SCAN's energies, in the same gap, has (+2/+1) at 0.07 eV; (+1/0) at 0.21 eV.", "At a charge of 0, its 4 nearest Ti (at first 2.44 to 2.57 Å away) move about 0.1 Å inwards, its 2 nearest Ga (at first 2.49 Å away) move by under 0.05 Å on average, and its 2 nearest Sb (at first 2.52 Å away) move about 0.05 Å inwards. At a charge of +1, with one unpaired electron and 58% of the atoms' spin on four Ti, its 4 nearest Ti (at first 2.44 to 2.57 Å away) move about 0.05 Å inwards, its 2 nearest Ga (at first 2.49 Å away) move about 0.05 Å outwards, and its 2 nearest Sb (at first 2.52 Å away) move about 0.05 Å inwards. At a charge of +2, with two unpaired electrons and 68% of the atoms' spin on four Ti, its 4 nearest Ti (at first 2.44 to 2.57 Å away) move by under 0.05 Å on average, its 2 nearest Ga (at first 2.49 Å away) move about 0.1 Å outwards, and its 2 nearest Sb (at first 2.52 Å away) move about 0.05 Å inwards.", "This method has missed carriers that trap themselves on low-spin Co in its oxides, so it may miss one on Ni here, and a level near a band edge may in truth be deeper. That near the valence-band top, and at so high a charge, (+2/+1) may not lie in the gap at all, given the error of the correction for the cell's size.", "In r²SCAN another spin lay about as low at a charge of +2. The hybrid wasn't run with that spin, so such a charge may be more stable than it seems here.", "The charge +1 is stable by only 0.07 eV, which is within this method's error, so it may not be stable at all.", "At least one of VASP's SCFs in the hybrid diverged. Our script discards such an SCF and tries again, with gentler mixing or else by direct minimisation (ALGO = All), which the inputs here may not show. A retry can fail too, or end in an electronic state that isn't the lowest."]}, "run_times": {"this_property": ["Our DFT code, r²SCAN single point (12 atoms, 75 k-points): 10 s on 4 vCPUs (AMD EPYC).", "Our DFT code, HSE06 single point with band energies (12 atoms, 75 k-points, bands at 2 k-points): 1.9 min on 16 vCPUs (AMD EPYC).", "Our DFT code, r²SCAN single point with band energies (12 atoms, 5×5×5 k-mesh, bands at 4 k-points): 13 s on 4 vCPUs (AMD EPYC).", "Our DFT code, r²SCAN DFPT Γ-point phonons, permittivity and Born charges with their ground state (12 atoms, 200 k-points, further k-points of its own for the field's response): 89 s on 16 vCPUs (AMD EPYC).", "pydefect, finite-size charge corrections, 22 runs: 2 to 4 s each on 4 vCPUs, summing to 57 s.", "Our DFT code, HSE06 single point of the perfect supercell for the step to the valence-band top (60 atoms, 1 k-point): 33 s on 16 vCPUs (Intel Xeon).", "Our DFT code, HSE06 single point with band edges for the step to the valence-band top (12 atoms, 125 k-points): 47 s on 16 vCPUs (Intel Xeon).", "Its runs, timed or not, include those on the perfect crystal, and the semilocal search for the defect's structures."]}}